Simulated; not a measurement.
{"formula": "Ti3Nb", "space_group": "Pmmn", "property": "orbital make-up of the electronic states", "method": {"name": "r²SCAN, with Löwdin's projections of the states", "program": "our DFT code", "known_error": "In our tests on 61 crystals, our DFT code and VASP agreed within 0.05 eV on a centre and 1 point on a share nine times in ten, but another choice of orbitals often changes a share by 10 to 60% of itself, and typically moves a centre by 0.1 eV, or by 0.3 for an early metal's d and 0.7 for a metal's p."}, "notes": ["Our DFT code projects the states on free atoms' orbitals, made orthogonal by Löwdin's method, and our own script averages over energy, so counts and shares are approximate.", "A shell's centre is the mean energy of the middle 80% of its filled states, over all its element's atoms, and its marks are the means around their 10% and 90% points. Its count includes its share of the bonds, so a formally empty shell has one too.", "Energies are from the Fermi level, and states are counted down to −17 eV. A shell may have gaps between its marks, so its centre is a mean and needn't be a level. Weight in a distant band can pull a mark far out, and the centre too.", "Densities of states are of both spins, and are converged to about 5%, except beside narrow peaks and in dips. Those at the Fermi level are averaged over about 0.1 eV, so beside a steep edge they take in its tail.", "The rest of the states lies in shells that aren't named, such as most elements' outer s, or in no orbital, as between the atoms. Most metals' empty p shells aren't projected on, so their neighbours' counts and shares take in part of that weight."], "values": {"filled_shells": {"Ti 3d": {"electrons_per_atom": 2.9, "centre_eV": -1.36, "lower_mark_eV": -2.7, "upper_mark_eV": -0.2}, "Nb 4d": {"electrons_per_atom": 4.6, "centre_eV": -1.69, "lower_mark_eV": -3.0, "upper_mark_eV": -0.5}}, "states_at_the_fermi_level_per_eV_per_atom": 1.14, "mean_states_per_eV_per_atom_in_ranges_from_the_fermi_level": {"−1.5 to 0 eV": 1.32, "−0.3 to 0 eV": 1.24, "0 to 0.3 eV": 1.19, "0 to 1.5 eV": 1.47}, "shares_at_the_fermi_level_percent": {"Ti 3d": 71, "Nb 4d": 18, "the rest": 10}, "states_at_the_fermi_level_per_eV_per_atom_of_its_element": {"Ti 3d": 1.09, "Nb 4d": 0.83}}, "structure": {"origin_choice": 2, "cell": {"a": 4.716, "b": 5.626, "c": 5.257}, "sites": [["Ti", "2a", 0.25, 0.25, 0.1435], ["Ti", "4e", 0.25, 0.0013, 0.6385], ["Nb", "2b", 0.25, 0.75, 0.1254]], "relaxed_in": "r²SCAN", "starting_structure": "a calculated one from the Open Quantum Materials Database"}, "ground_state": {"method": "r²SCAN", "program": "our DFT code", "energy_above_hull_meV_per_atom": 70, "magnetic_order": "none"}, "notes_on_the_results": {"notes": ["Within 1.5 eV of the Fermi level the density of states, per eV and atom and averaged over about 0.1 eV, is highest (2.05) at +1.40 eV. Within 1.5 eV of the Fermi level it is lowest (1.11) at −0.65 eV."]}, "run_times": {"this_property": ["Our DFT code, r²SCAN single point with density of states (8 atoms, 392 k-points, 2,184-point k-mesh for the density of states): 24 s on 16 vCPUs (AMD EPYC)."]}}